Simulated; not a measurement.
{"material": "amorphous SiO₂/largely crystalline HfO₂ with an oxide layer of Pr, at 3.6×10¹⁴ cations/cm²", "family": "thinner and thicker dipole layers between amorphous silica and largely crystalline hafnia", "design": {"dopant": "Pr", "codopant": null, "share": 50, "cations": 4}, "added_cations_1e14_per_cm2": {"Pr": 3.63}, "method": "Learned potentials made this structure. NEP89 quenched the two films, and PET-MAD relaxed them, and then, with every mass set to 25 u, melted the middle of the stack at 5000 K, held it at 3200 K for 4.5 ps, cooled it to 1400 K in 9 ps and then to 100 K, and relaxed it. r²SCAN in our DFT code at 500 eV (PAW, Γ point, dipole correction) then relaxed it for up to 12 steps, towards 0.12 eV/Å. Atoms tagged 0 stayed where the potentials put them, and those tagged 2 moved as one body. The undoped stacks' and crystalline oxides' values were calculated beforehand in our DFT code, with the same PAW files. A threshold shift is the vacuum step of a blank, which is the same stack with a layer of HfO₂, less this stack's. The learned potential is poor for open 4f shells, so it melted La in place of Pr, and only the DFT relaxation tells the two apart. There Pr is trivalent, with its 4f electrons held in the core, so their levels are left out of the gap. The blank's layer has as many cations as this one. What HSE06 adds to the blank is taken from a blank with eight. No cell was tested for whether bonds still join the silica to the hafnia.", "check_against_measurements": "At this dose the method failed its check. With La, Al and Y, mean shifts from the blank were 0.165 V off, where predicting no shift gives 0.166, though the three came out in the measured order. From the stack with no layer, which wasn't the check's zero, they were 0.05 V off. The measured values were interpolated or scaled from other doses, and the other elements and quantities are unchecked at this one. No measured shift was compared for Pr.", "limits": "There is no silicon channel, gate metal or fixed charge, and the layer was put at the interface by hand. The potentials have no explicit long-range electrostatics. PET-MAD's energies favour large dipoles more than r²SCAN's do, so it probably exaggerates differences between layers. The slab's free faces can set its gap. The melt's height is fixed by an assumed volume for each oxide, which the added thickness mostly repeats.", "note": "This is one small glass. Its step scatters from glass to glass by 0.6 to 1.2 V, depending on the layer, so only the mean of many is a prediction. A state's shares are as our DFT code divides it among the atoms, and another division would give other shares.", "caution": "Some of these results are doubtful; see the notes after them.", "zero_of_the_shifts": "The blank only adds HfO₂ to HfO₂, which should shift nothing, yet its vacuum step lies 0.21 ± 0.05 V from that of the stack with no layer, for an unknown cause. So the zero of these shifts is unsure by about that much, and those from the blank were mostly more negative than the measured ones.", "threshold_shift_of_all_cells_V": {"mean": -0.309, "standard_error": 0.072, "cells": 127, "mean_from_the_stack_with_no_layer": -0.095}, "r2SCAN": {"vacuum_step_hafnia_less_silica_eV": -1.209, "slab_gap_eV": 3.92, "highest_filled_state_shares": {"O": 0.95, "Si": 0.0, "Hf": 0.04, "Pr": 0.01}, "lowest_empty_state_shares": {"O": 0.39, "Si": 0.0, "Hf": 0.61, "Pr": 0.0}, "threshold_shift_V": -0.12, "largest_force_left_eV_per_angstrom": 0.103, "dopants": {"Pr": {"effective_coordination_number": 6.02, "oxygen_bond_angstrom": 2.459, "share_of_its_oxygens_on_Si": 0.29, "share_of_its_oxygens_on_Hf": 0.81}}, "Si_O_Si_bridges": 45, "oxygens_on_one_Si": 6, "O_O_bonds": 0}, "structure_from_the_learned_potentials": {"cell_angstrom": [10.5, 10.5, 28.0], "elements": "O Si O O Si O O O Si O O O Si Si O O Si O O Si Si Si O O O O O O O Si Si O O Si O Si Si O Si O O O O O O O Si O O Si O Si O Si O Si O O O Si O O O Si O O Si Si O O O O O O Hf O O Hf O Hf O Hf O O Hf O O O O O O Hf O O Hf Hf O O Hf O Hf O O O O O O Hf Hf Hf O Hf O Hf Hf O Hf O O O O Hf O O O Hf Hf O O Hf O O O Hf O O Hf O O O Hf O O O O O O O Pr Pr O Pr Pr O", "tags": "1110100111100111100000000110110111001101000010001111101001101001000010112221222212112121221121211111221121111122211211221122122112221211122212211111111111", "positions_angstrom": [[8.95, 7.628, 12.492], [9.584, 9.084, 12.093], [5.871, 6.031, 9.198], [5.727, 4.44, 7.367], [2.053, 8.23, 11.805], [9.86, 3.636, 5.968], [4.069, 10.345, 7.706], [7.4, 7.674, 10.175], [1.933, 1.848, 10.84], [6.97, 3.883, 9.769], [2.311, 7.025, 12.813], [3.89, 1.062, 5.364], [5.192, 7.603, 6.152], [6.016, 0.836, 11.073], [0.534, 5.568, 10.345], [3.134, 5.909, 9.287], [1.577, 6.415, 9.418], [2.062, 2.992, 5.716], [9.553, 6.292, 6.125], [6.739, 4.906, 8.525], [4.602, 10.347, 6.161], [10.162, 10.208, 6.593], [0.714, 2.523, 7.904], [4.682, 3.587, 5.279], [3.867, 2.398, 7.622], [6.267, 7.438, 12.455], [2.285, 1.334, 12.314], [0.279, 1.008, 5.796], [8.868, 2.201, 9.139], [8.452, 8.6, 9.405], [3.622, 2.554, 6.002], [1.75, 7.849, 10.228], [2.148, 2.374, 17.577], [6.108, 8.171, 11.017], [6.201, 0.14, 6.328], [4.479, 6.776, 8.995], [7.627, 7.258, 13.383], [0.527, 1.246, 10.317], [4.22, 1.172, 8.648], [3.053, 1.361, 9.782], [7.399, 4.626, 5.391], [4.439, 8.884, 5.454], [8.222, 4.952, 7.838], [5.248, 6.187, 5.357], [5.565, 1.178, 9.53], [1.017, 6.368, 7.833], [5.783, 4.693, 5.775], [9.318, 7.638, 8.461], [0.284, 4.576, 12.985], [0.284, 4.338, 11.392], [3.199, 9.393, 12.135], [3.497, 0.372, 12.814], [8.946, 10.235, 13.005], [8.778, 4.847, 6.292], [6.357, 9.77, 11.185], [7.301, 9.563, 6.831], [8.658, 9.953, 6.052], [1.587, 3.423, 10.985], [0.697, 9.016, 12.391], [10.303, 7.266, 7.217], [7.295, 1.831, 11.324], [10.142, 0.188, 8.147], [4.367, 7.405, 7.522], [8.092, 2.899, 10.368], [7.586, 9.566, 8.434], [0.325, 8.695, 6.563], [10.347, 1.604, 8.915], [0.586, 2.57, 6.288], [9.259, 3.673, 11.224], [6.732, 8.081, 6.429], [9.35, 9.356, 10.508], [4.715, 7.895, 10.199], [8.778, 9.483, 20.706], [5.279, 6.76, 20.905], [1.78, 8.234, 22.291], [6.832, 8.286, 18.643], [3.521, 1.838, 22.715], [0.026, 0.398, 21.185], [5.272, 4.231, 20.709], [0.026, 5.647, 21.192], [3.275, 7.044, 15.495], [5.281, 8.234, 22.296], [3.496, 5.048, 18.996], [10.25, 10.257, 15.596], [7.027, 0.396, 21.192], [3.835, 8.196, 18.401], [7.025, 1.836, 22.72], [4.991, 2.722, 17.225], [0.029, 9.529, 22.658], [1.777, 6.76, 20.903], [0.044, 5.451, 19.03], [8.787, 4.197, 18.598], [1.776, 1.51, 20.899], [7.219, 3.06, 18.174], [8.773, 2.983, 22.296], [2.001, 9.523, 18.556], [3.547, 0.175, 19.154], [7.578, 8.374, 14.581], [6.768, 1.384, 17.07], [2.027, 0.035, 16.785], [1.773, 2.982, 22.292], [7.032, 9.53, 22.668], [1.532, 7.817, 17.567], [7.513, 1.619, 15.182], [3.528, 7.09, 22.715], [8.822, 0.993, 17.52], [5.039, 0.238, 16.905], [5.466, 4.26, 18.479], [0.234, 1.365, 16.995], [3.353, 6.554, 17.365], [0.025, 1.835, 22.716], [3.527, 5.647, 21.19], [8.778, 6.76, 20.904], [3.507, 1.634, 16.198], [1.61, 3.966, 18.609], [8.776, 1.513, 20.903], [8.406, 10.282, 14.937], [1.761, 5.192, 17.001], [3.531, 9.532, 22.667], [0.03, 7.088, 22.719], [10.36, 2.898, 18.541], [8.562, 9.634, 18.446], [5.284, 9.481, 20.71], [5.277, 1.509, 20.906], [7.097, 5.406, 19.079], [8.78, 8.234, 22.293], [7.026, 5.645, 21.193], [7.383, 9.744, 16.672], [9.251, 7.94, 17.576], [3.526, 0.396, 21.189], [7.016, 4.278, 22.67], [1.783, 9.481, 20.706], [10.398, 2.745, 15.641], [5.273, 2.984, 22.295], [6.886, 0.378, 19.067], [0.143, 10.36, 18.905], [5.297, 9.576, 18.58], [8.767, 4.233, 20.712], [7.03, 7.086, 22.721], [1.773, 4.231, 20.709], [0.034, 6.507, 17.058], [0.018, 4.278, 22.666], [3.522, 4.281, 22.667], [3.186, 3.127, 15.011], [7.682, 5.833, 14.138], [4.868, 1.043, 12.205], [3.429, 0.261, 14.423], [0.413, 6.778, 15.177], [8.929, 3.847, 14.451], [2.192, 5.115, 14.356], [5.22, 5.716, 17.13], [7.157, 7.102, 16.653], [1.731, 8.781, 14.926], [8.906, 5.178, 16.806]]}, "structure_after_r2SCAN": {"cell_angstrom": [10.5, 10.5, 28.0], "elements": "O Si O O Si O O O Si O O O Si Si O O Si O O Si Si Si O O O O O O O Si Si O O Si O Si Si O Si O O O O O O O Si O O Si O Si O Si O Si O O O Si O O O Si O O Si Si O O O O O O Hf O O Hf O Hf O Hf O O Hf O O O O O O Hf O O Hf Hf O O Hf O Hf O O O O O O Hf Hf Hf O Hf O Hf Hf O Hf O O O O Hf O O O Hf Hf O O Hf O O O Hf O O Hf O O O Hf O O O O O O O Pr Pr O Pr Pr O", "tags": "1110100111100111100000000110110111001101000010001111101001101001000010112221222212112121221121211111221121111122211211221122122112221211122212211111111111", "positions_angstrom": [[8.981, 7.717, 12.422], [9.686, 9.131, 12.01], [5.877, 6.041, 9.188], [5.727, 4.44, 7.367], [2.156, 8.286, 11.668], [9.86, 3.636, 5.968], [4.069, 10.345, 7.706], [7.409, 7.693, 10.171], [1.935, 1.897, 10.806], [6.99, 3.915, 9.787], [2.503, 7.0, 12.519], [3.89, 1.062, 5.364], [5.192, 7.603, 6.152], [6.062, 0.892, 11.001], [0.538, 5.655, 10.322], [3.14, 5.911, 9.296], [1.599, 6.466, 9.391], [2.062, 2.992, 5.716], [9.553, 6.292, 6.125], [6.739, 4.906, 8.525], [4.602, 10.347, 6.161], [10.162, 10.208, 6.593], [0.714, 2.523, 7.904], [4.682, 3.587, 5.279], [3.867, 2.398, 7.622], [6.269, 7.544, 12.444], [2.302, 1.4, 12.279], [0.279, 1.008, 5.796], [8.882, 2.237, 9.121], [8.464, 8.607, 9.393], [3.622, 2.554, 6.002], [1.785, 7.952, 10.089], [2.364, 2.66, 17.38], [6.114, 8.226, 10.983], [6.201, 0.14, 6.328], [4.479, 6.776, 8.995], [7.655, 7.441, 13.333], [0.53, 1.268, 10.319], [4.22, 1.172, 8.648], [3.059, 1.363, 9.777], [7.399, 4.626, 5.391], [4.439, 8.884, 5.454], [8.222, 4.952, 7.838], [5.248, 6.187, 5.357], [5.6, 1.227, 9.465], [1.017, 6.368, 7.833], [5.783, 4.693, 5.775], [9.318, 7.638, 8.461], [0.354, 4.701, 12.927], [0.32, 4.414, 11.348], [3.252, 9.485, 12.05], [3.562, 0.471, 12.715], [9.105, 10.352, 12.857], [8.778, 4.847, 6.292], [6.378, 9.824, 11.122], [7.301, 9.563, 6.831], [8.658, 9.953, 6.052], [1.589, 3.475, 10.908], [0.793, 9.0, 12.327], [10.303, 7.266, 7.217], [7.352, 1.851, 11.288], [10.142, 0.188, 8.147], [4.367, 7.405, 7.522], [8.134, 2.942, 10.359], [7.586, 9.566, 8.434], [0.325, 8.695, 6.563], [10.347, 1.604, 8.915], [0.586, 2.57, 6.288], [9.296, 3.732, 11.213], [6.732, 8.081, 6.429], [9.418, 9.372, 10.433], [4.725, 7.924, 10.172], [8.988, 9.781, 20.469], [5.489, 7.058, 20.668], [1.989, 8.532, 22.054], [7.055, 8.589, 18.479], [3.73, 2.137, 22.478], [0.235, 0.696, 20.948], [5.482, 4.529, 20.472], [0.235, 5.945, 20.955], [3.447, 7.3, 15.249], [5.491, 8.532, 22.059], [3.7, 5.352, 18.762], [10.395, 10.485, 15.428], [7.236, 0.694, 20.955], [4.032, 8.495, 18.14], [7.234, 2.134, 22.483], [5.199, 3.032, 16.995], [0.239, 9.828, 22.421], [1.986, 7.058, 20.666], [0.253, 5.739, 18.793], [8.999, 4.456, 18.385], [1.985, 1.808, 20.662], [7.42, 3.358, 17.958], [8.983, 3.281, 22.059], [2.216, 9.805, 18.333], [3.757, 0.466, 18.917], [7.655, 8.619, 14.463], [6.959, 1.682, 16.876], [2.194, 0.318, 16.584], [1.983, 3.28, 22.055], [7.242, 9.828, 22.431], [1.728, 8.119, 17.297], [7.738, 1.912, 14.975], [3.738, 7.388, 22.478], [9.014, 1.286, 17.323], [5.243, 0.539, 16.682], [5.669, 4.563, 18.25], [0.427, 1.642, 16.813], [3.559, 6.844, 17.108], [0.235, 2.133, 22.479], [3.736, 5.945, 20.953], [8.988, 7.059, 20.667], [3.699, 1.904, 16.0], [1.827, 4.256, 18.382], [8.985, 1.811, 20.666], [8.561, 10.525, 14.766], [1.969, 5.469, 16.763], [3.741, 9.83, 22.43], [0.24, 7.386, 22.482], [10.575, 3.18, 18.348], [8.77, 9.914, 18.237], [5.494, 9.779, 20.473], [5.486, 1.807, 20.669], [7.314, 5.704, 18.832], [8.99, 8.532, 22.056], [7.236, 5.944, 20.956], [7.553, 10.041, 16.499], [9.461, 8.221, 17.359], [3.736, 0.694, 20.952], [7.226, 4.576, 22.433], [1.992, 9.779, 20.468], [10.619, 3.022, 15.489], [5.483, 3.282, 22.058], [7.076, 0.691, 18.84], [0.349, 10.641, 18.692], [5.513, 9.856, 18.348], [8.977, 4.531, 20.475], [7.24, 7.384, 22.484], [1.983, 4.529, 20.472], [0.235, 6.782, 16.848], [0.228, 4.576, 22.429], [3.732, 4.579, 22.43], [3.399, 3.331, 14.763], [7.722, 6.059, 14.148], [4.907, 1.156, 12.1], [3.555, 0.379, 14.314], [0.571, 7.016, 14.963], [9.023, 4.085, 14.349], [2.32, 5.353, 14.193], [5.429, 6.02, 16.911], [7.389, 7.324, 16.515], [1.863, 9.066, 14.806], [9.106, 5.442, 16.588]]}, "notes_on_the_results": {"known_limit": "Where our DFT code holds a lanthanide's 4f shell in the core, it uses pslibrary's PAW files with an added f projector. That projector was set by agreement with VASP, so a repeat in VASP isn't wholly independent. "}, "run_times": ["melt and quench of 2 cells with the learned potential PET-MAD, 64 runs (154 atoms): 2,975 to 7,373 s each on 4 vCPUs (AMD EPYC, Intel Xeon).", "r²SCAN relaxation in our DFT code, 128 runs (154 atoms): 126 to 710 s each on 16 vCPUs (AMD EPYC, Intel Xeon).", "HSE06 single point in our DFT code, 4 runs (154 atoms): 412 to 942 s each on 16 vCPUs (AMD EPYC, Intel Xeon)."]}